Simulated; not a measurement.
{"material": "amorphous B₇₀Si₃₀ oxide", "nominal_atomic_percent": {"B": 26.42, "O": 62.26, "Si": 11.32}, "how_its_cells_were_made": "The learned potential PET-MAD-S 1.6 cooled 6 melts of about 98 atoms (starting temperature 4200 to 4500 K) at 120 K/ps, with its pressure corrected to DFT's, to 45% of their starting temperature, and then to 300 K in a few ps. VASP, in r²SCAN+rVV10 without spin, then relaxed each glass's atoms and volume at 0 K. Springs kept the hot anions from pairing. So fast a quench leaves more disorder than a real glass has, and the composition may really crystallise or unmix.", "cells": 6, "density": {"method": "The volume that VASP's r²SCAN+rVV10 gave after the learned potential's quench.", "known_error": "It was 4% from the measured density (root mean square) in 45 oxide glasses and dense films.", "g_per_cm3": 1.96}, "thermal_conductivity": {"method": "Calculated by the harmonic theory of Allen and Feldman, in r²SCAN+rVV10 without spin, by our plane-wave PAW DFT code. That relaxed each cell's atoms again at its volume, to 0.003 eV/Å, and found its force constants by perturbation theory, at 500 eV and Γ. They were interpolated to 4×4×4 wavevectors, with the long-ranged forces of the Born charges. A mode's diffusivity sums its couplings to the others by the heat flux, and we gave that sum's delta function a Gaussian's standard deviation of 1.9 to 2 meV, which is four spacings of the lower half of the modes. The modes have Bose–Einstein statistics, and the structure is frozen at every temperature. Anharmonicity, the long free paths of sound waves, any electrons' heat and a film's interfaces are left out.", "known_error": "It usually reads low, and it failed its check on films. For about 55 bulk oxide glasses at room temperature, it gave a median 0.8 of the measured value, and 0.65 to 1.1 for eight in ten. About a quarter of those were measured as diffusivities, which we multiplied by our own heat capacities. For 19 oxide and nitride films the median was 0.8 too, but that range was 0.5 to 1.6, and it predicted the changes between one laboratory's films no better than assuming none. In–Zn and In–Ga–Zn oxides read 0.45 to 0.75, and no oxide of Hf or Zr could be checked. Other temperatures are nearly unchecked, and the cold values can be much lower still, as Si₃N₄'s was at 100 K.", "numerical_tests": "In tests on three to fourteen oxide cells each, other k-points, a higher cutoff or HSE06 moved the value at 300 K by under 2%. Twice the atoms moved Al₂O₃'s by 2%, and SiO₂'s by −1 ± 8%. VASP's force constants, with our own sum, agreed within 3% in two cells.", "cautions": ["Some of these results are doubtful; see the notes after them."], "at_300_k_w_per_m_k": 0.644, "its_standard_error_over_the_cells": 0.01, "by_cell_at_300_k_w_per_m_k": {"1": 0.627, "2": 0.678, "3": 0.615, "4": 0.626, "5": 0.677, "6": 0.639}, "thermal_diffusivity_at_300_k_mm2_per_s": 0.399, "by_temperature_w_per_m_k": {"100 K": 0.318, "150 K": 0.429, "200 K": 0.516, "250 K": 0.586, "300 K": 0.644, "400 K": 0.735, "500 K": 0.801, "600 K": 0.85}, "notes_on_the_results": {"cautions": ["In cells 3, 5 and 6, some interpolated modes away from Γ are imaginary, and are left out."]}}, "minimum_thermal_conductivity": {"method": "Cahill and Pohl's formula, for comparison, with the speeds of sound from Voigt's averages of VASP's r²SCAN+rVV10 elastic constants. For those a learned potential proposed how the ions follow a strain.", "known_error": "For about 75 oxides and nitrides, the value at 300 K was a median 1.0 times the measured one, and 0.7 to 1.6 for eight in ten. Such cells' Young's moduli average about a fifth under the measured ones, so the speeds are probably a tenth low.", "longitudinal_and_transverse_speeds_km_per_s": [4.35, 2.59], "at_300_k_w_per_m_k": 0.86, "at_high_temperature_w_per_m_k": 0.94}, "thermodynamics": {"method": "Our harmonic sums over the same r²SCAN+rVV10 modes of our DFT code, at constant volume.", "known_error": "They weren't checked against measurements. They leave out anharmonicity, expansion, the glass transition and the configurational entropy.", "heat_capacity_j_per_g_k": {"100 K": 0.321, "150 K": 0.468, "200 K": 0.601, "250 K": 0.72, "300 K": 0.826, "400 K": 0.998, "500 K": 1.13, "600 K": 1.22}, "vibrational_entropy_at_300_k_j_per_k_and_mole_of_atoms": 13.8, "zero_point_energy_mev_per_atom": 122.0}, "vibrations": {"method": "Our sums over the same harmonic r²SCAN+rVV10 modes and Allen–Feldman diffusivities of our DFT code, with the cells pooled. A participation ratio is 1 where all atoms share a mode's energy equally.", "known_error": "They weren't checked against measurements. In four cells of various glasses, VASP's wavenumbers agreed within about 5 cm⁻¹ (root mean square). So small a cell describes the lowest band poorly, and overstates a localised mode's participation ratio.", "columns": ["per cent of the modes", "their mean diffusivity in mm²/s", "per cent of the conductivity at 300 K", "their mean participation ratio at Γ", "per cent of the infrared intensity at Γ, by the Born charges of every cell"], "by_wavenumber_per_cm": {"0 to 100": [8.5, 0.626, 24.9, 0.44, 0.0], "100 to 200": [10.5, 0.444, 21.2, 0.37, 0.1], "200 to 300": [8.2, 0.44, 15.2, 0.38, 0.3], "300 to 400": [8.2, 0.416, 12.8, 0.4, 1.3], "400 to 500": [8.2, 0.332, 8.9, 0.4, 2.5], "500 to 600": [6.7, 0.242, 4.5, 0.37, 2.8], "600 to 700": [9.6, 0.224, 4.7, 0.25, 4.2], "700 to 800": [6.1, 0.3, 3.3, 0.32, 2.5], "800 to 900": [3.9, 0.262, 1.4, 0.3, 2.3], "900 to 1000": [4.4, 0.174, 0.8, 0.21, 5.1], "1000 to 1100": [3.9, 0.145, 0.4, 0.19, 7.9], "1100 to 1200": [4.2, 0.144, 0.4, 0.16, 9.8], "1200 to 1300": [3.3, 0.143, 0.2, 0.15, 22.9], "1300 to 1400": [7.3, 0.318, 0.7, 0.22, 26.1], "1400 to 1500": [5.2, 0.42, 0.5, 0.24, 9.9], "1500 to 1600": [1.6, 0.309, 0.1, 0.16, 2.1], "1600 to 1700": [0.2, 0.01, 0.0, 0.03, 0.2]}}, "dielectric_response": {"method": "Perturbation theory in r²SCAN+rVV10 by our DFT code, on a shifted 2×2×2 mesh, with the ions' part from the harmonic modes at Γ. One soft mode can dominate that part in a cell, so these are medians over every cell.", "known_error": "These weren't themselves checked against measurements. In 356 oxide cells both constants were a median 2% above those of a method in VASP, whose static constant erred by about 25% against measured oxides. That one was 1.6 to 1.8 times too high for five of nine films with much La or Zr, and only 0.4 to 0.6 of the four highest measured constants, those of Nb₂O₅, SrTa₂O₆, LaLuO₃ and a bismuth borate.", "electronic_dielectric_constant": 2.15, "static_dielectric_constant": 3.48, "mean_born_charges_e": {"B": 2.22, "O": -1.53, "Si": 3.27}}, "run_times": ["r²SCAN+rVV10 relaxation, perturbation theory with a field and Allen–Feldman sums in our DFT code, 6 runs (98 to 101 atoms): 353 to 664 s each on 16 vCPUs (AMD EPYC)."]}